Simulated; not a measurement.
{"formula": "RbNbWO6", "space_group": "Imma", "property": "Bader charges", "method": {"name": "r²SCAN, with Bader's analysis of the density", "program": "our DFT code", "known_error": "In our tests on over 100 crystals, our DFT code's and VASP's mean charges of an element differed by 0.01 e in the median, and by about 0.3 e at most, in perchlorates, where our DFT code's match a calculation with all the electrons."}, "notes": ["A Bader charge is not an oxidation state: in a salt it's usually smaller, and in an alloy it also counts how the atoms share the space.", "Our own script averages the atoms' charges, and gives any maximum of the density on a bond between two like atoms of a non-metal or metalloid to those atoms.", "The values leave out spin–orbit coupling.", "The remaining notes are on the crystal's structure and ground state.", "In a wide-gap oxide of Ti, V, Nb, Ta, Mo or W, the gap in r²SCAN is typically 0 to 15% below the measured edge of absorption, by our tests.", "With spin–orbit coupling a gap in r²SCAN is usually too narrow, so it needn't be nearer the real one than the gap without."], "caution": "The crystal's structure or ground state is in some doubt; see the notes after the results.", "values": {"mean_charges_e": {"Rb": 0.93, "Nb": 2.93, "W": 3.2, "O": -1.18}, "mean_basin_volumes_Å3": {"Rb": 29.9, "Nb": 8.8, "W": 8.5, "O": 15.2}}, "structure": {"cell": {"a": 7.293, "b": 7.354, "c": 10.388}, "sites": [["Rb", "4e", 0, 0.25, 0.6334], ["Nb", "4a", 0, 0, 0], ["W", "4c", 0.25, 0.25, 0.25], ["O", "4e", 0, 0.25, 0.3079], ["O", "4e", 0, 0.25, 0.9356], ["O", "16j", 0.1905, 0.0676, 0.1276]], "relaxed_in": "r²SCAN", "starting_structure": "a calculated one from the Materials Project"}, "ground_state": {"method": "r²SCAN", "program": "our DFT code", "energy_above_hull_meV_per_atom": 13, "magnetic_order": "none"}, "notes_on_the_results": {"notes": ["The remaining notes are on the crystal's structure and ground state.", "The crystal lies 13 meV per atom above another structure of this formula, one from our own calculations in space group Cc."]}, "run_times": {"this_property": ["Our DFT code, r²SCAN single point with Bader charges (18 atoms, 5×5×5 k-mesh): 39 s on 4 vCPUs (Intel Xeon)."]}}